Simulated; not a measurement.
{"formula": "Tl3UPu3Te8", "space_group": "R-3m", "property": "magnetic ground state among collinear orders", "method": {"name": "r²SCAN+rVV10", "program": "dft", "known_error": "On compounds of Ce, Yb and the actinides in our tests, it told rightly whether a magnet has a net moment or is an antiferromagnet in 29 of 41, and gave moments to 30 of 43 that have no magnetic order."}, "notes": ["The moments are spins alone, and a site's is that within a sphere whose radius is about 0.4 of its atom's shortest bond.", "A label such as Te1 counts that element's sites, in the structure's order.", "The values with spin–orbit coupling rest on a further run, with no atom moved and the spins started along c. All the others leave it out. A small change in an actinide's spin doesn't show that the coupling matters little.", "A partly filled 5f shell has several states in r²SCAN, and a calculation can end in one that is up to 0.1 eV per atom above the lowest, with another gap and another ranking of the magnetic orders. In our tests, r²SCAN's volumes for metals with moments on uranium, plutonium or americium ran from 6% too small to 15% too large.", "The moments on uranium and plutonium are the spins alone, without the orbital moment, which opposes the spin and is usually as large or larger. The real moments on uranium and plutonium, and their order, may be quite different, and in many such metals they vanish. With five 5f electrons plutonium's real moment is about 1 μB at most, and with six it is zero, so a larger spin here doesn't mean a larger real moment.", "r²SCAN+rVV10 can give a metal moments that are too large, or that the real one lacks, and can choose the wrong order."], "caution": "Some of these results are doubtful; see the notes after them.", "structure": {"cell": {"a": 8.96, "c": 24.149}, "sites": [["Tl", "9d", 0.5, 0, 0.5], ["U", "3a", 0, 0, 0], ["Pu", "9e", 0.5, 0, 0], ["Te", "6c", 0, 0, 0.2604], ["Te", "18h", 0.1641, 0.8359, 0.0723]], "relaxed_in": "r²SCAN+rVV10", "starting_structure": "a calculated one from the Alexandria database"}, "values": {"magnetic_order": "antiferromagnetic", "kind_of_order_is_decided_in_this_method": false, "net_moment_μB_per_formula_unit": 0.0, "site_moments_μB": {"U": [2.27, -2.27], "Pu": [4.97, -4.97], "Te1": [0.09, -0.09], "Te2": [0.11, -0.11]}, "with_spin_orbit": {"sizes_of_spin_moments_μB": {"U": 2.11, "Pu": 4.78}}, "without_it_on_the_same_k_points": {"sizes_of_spin_moments_μB": {"U": 2.27, "Pu": 4.97}}, "list_of_orders": [{"order": "the ground state's order (spins opposed in none of the Pu–U pairs at 4.48 Å and all at 8.46 Å)", "energy_meV_per_magnetic_atom": -2.6}, {"order": "parallel spins", "energy_meV_per_magnetic_atom": 0}, {"order": "spins opposed in 1/3 of the Pu–U pairs at 4.48 Å and 1/3 at 8.46 Å", "energy_meV_per_magnetic_atom": 0.7}, {"order": "spins opposed in 2/3 of the Pu–U pairs at 4.48 Å and 2/3 at 8.46 Å", "energy_meV_per_magnetic_atom": 0.9}, {"order": "spins opposed in all of the Pu–U pairs at 4.48 Å and none at 8.46 Å", "energy_meV_per_magnetic_atom": 29}]}, "ground_state": {"method": "r²SCAN+rVV10", "program": "dft", "energy_above_hull_meV_per_atom": 30}, "notes_on_the_results": {"notes": ["By their coarse meshes of k-points, the list's energies can be several meV off.", "The magnetic order is undecided, since the lowest states are too close to rank with confidence. One of them has a net moment of 17.0 μB per formula unit, and the values are for another. Spins are parallel out to 7.76 Å, and opposed in all of the Pu–Pu pairs at 8.46 Å and in all of the Pu–U pairs at 8.46 Å. The spins form alternating (001) layers, 8.0 Å apart.", "This is the lowest state found from seven collinear starts. The list's distances and energies, per U or Pu atom, are from rougher runs with fewer k-points, on the structure relaxed from parallel spins. With the full k-points, and relaxed only where that promised a gain, this state lies 2.4 meV per U or Pu atom below parallel spins. Relaxing this order promised next to no gain, so its structure is the one to which the parallel start relaxed. The list leaves out further states, from +8.3 up.", "DFT can miss strong correlation in the 5f bands of uranium and plutonium, so the real states at the Fermi level may be quite different."]}}